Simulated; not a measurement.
{"subject": "Segregation of Si in place of Al to the Σ3 (111)[1-10] symmetric tilt boundary of NiAl (CsCl type)", "series": ["Guests in place of Al at the Σ3 (111)[1-10] symmetric tilt boundary of NiAl (CsCl type), in which the guest changes", "Si in place of Al at the grain boundaries of NiAl (CsCl type), in which the boundary changes"], "method": "Plane-wave PAW r²SCAN, at a cutoff of 480 eV, with no spin–orbit coupling, zero-point energy or entropy. The periodic cell has 128 sites and one guest for every 0.57 nm² of the boundary, 8.1 Å from its images. Its size is fixed, and its second boundary, whose atoms are held, is 13.6 Å away. The learned potential PET-MAD proposed forms at the boundary from 30 starts. r²SCAN relaxed 3 of those forms, mostly the likeliest to be lowest. The perfect crystal, in a cell of 128 sites, was searched likewise. Throughout, the perfect crystal included, the guest replaces one Al atom. It may prefer another sort of site, which isn't compared here. A guest beside a vacancy wasn't tried, and a large one may lie lower there. Relaxations ran to 0.015 eV/Å, looser than the program's default, on 6 k-points with a Gaussian smearing of 0.25 eV. Each energy is a single point on 35 k-points, at a smearing of 0.15 eV, with a search for lower electronic states, extrapolated to no smearing. In those the program solves a few k-points and interpolates to the rest, which isn't its default, and the search's trials take a coarser mesh. The other cells' meshes are about as dense. The other methods are such single points on r²SCAN's lowest structures, scaled to their own volume of NiAl: PBEsol (360 eV, lengths × 0.9993) and RPBE (360 eV, lengths × 1.0186). Neighbours are an element's atoms up to 1.25 times as far as its nearest. A segregation energy is a form's energy less that of the guest's lowest form in the perfect crystal, so a negative one means that the boundary binds it. Whether the guest would dissolve or precipitate isn't tested.", "known_errors": "In our tests on 6 cases in conducting compounds, twice the area moved the lowest segregation energy by 0.03 eV on average (3% of the mean size, and at most 0.05 eV), and the change in the work of separation by 0.02 eV on average (2% of the mean size, and at most 0.03 eV). Harder searches on other potentials found a form over 0.05 eV lower, in the bulk or at the boundary, in 1 of 20 random cases, and on the faces in 1 of 20. The wider cells were of NiAl, RuAl and TiN, the searches were in those, ZrN and TaN, and neither had a silicide or an antisite.", "lab_check": "Too few measurements could be compared to pass or fail our segregation energies in conducting compounds. Against the only one, a loosely measured free energy in NiAl, r²SCAN bound the guest too strongly, by 438% of the measured size.", "clean_boundary": {"method": "r²SCAN", "crystal": "CsCl type", "sigma": 3, "disorientation_deg": 60.0, "energy_J_m2": 0.834, "excess_volume_A": 0.34, "work_of_separation_J_m2": 3.69, "roomiest_hole_radius_A": 1.94, "roomiest_hole_radius_in_the_bulk_A": 1.6, "repeat_in_coincidence_cells": 1, "found_by": "A search of 665 trials on interatomic potentials, ranked by the learned PET-MAD, varied the grains' slide, the boundary's number of atoms and its repeat, at the crystal's composition. r²SCAN relaxed the lowest candidates, and this is the lowest of those that ended soundly, or the simplest that ties with it."}, "in_the_perfect_crystal": [{"form": "in place of Al", "r²SCAN": {"site_without_the_guest": {"neighbours": "8 Ni at a mean 2.48 Å and 6 Al at a mean 2.86 Å", "Voronoi_volume_A3": 11.7}, "guest_to_neighbours_A": {"Ni": [2.4, 2.4, 2.4, 2.4, 2.4, 2.4, 2.4, 2.4], "Al": [2.89, 2.89, 2.89, 2.89, 2.89, 2.89]}, "guest_Voronoi_volume_A3": 11.0, "largest_move_of_the_host_A": 0.08, "guest_Bader_charge_e": 0.16}}], "at_the_boundary": [{"form": "in place of Al, 1.8 Å from the plane", "such_places_per_nm2": 14.08, "r²SCAN": {"site_without_the_guest": {"neighbours": "7 Ni at a mean 2.46 Å and 7 Al at a mean 3.01 Å", "Voronoi_volume_A3": 12.8}, "guest_to_neighbours_A": {"Ni": [2.33, 2.33, 2.33, 2.38, 2.4, 2.4, 2.41], "Al": [2.88, 2.88, 2.89, 3.0, 3.01, 3.01]}, "guest_Voronoi_volume_A3": 12.0, "largest_move_of_the_host_A": 0.13, "guest_Bader_charge_e": 0.25, "segregation_energy_eV": -0.17}}, {"form": "in place of Al, 3.5 Å from the plane (the tightest site)", "such_places_per_nm2": 14.08, "r²SCAN": {"site_without_the_guest": {"neighbours": "8 Ni at a mean 2.47 Å and 6 Al at a mean 2.88 Å", "Voronoi_volume_A3": 11.6}, "guest_to_neighbours_A": {"Ni": [2.27, 2.37, 2.38, 2.38, 2.38, 2.47, 2.48, 2.48], "Al": [2.84, 2.84, 2.84, 2.96, 2.96, 2.97]}, "guest_Voronoi_volume_A3": 11.0, "largest_move_of_the_host_A": 0.08, "guest_Bader_charge_e": 0.18, "segregation_energy_eV": -0.17}}, {"form": "in place of Al, on the plane (the roomiest site)", "such_places_per_nm2": 7.04, "r²SCAN": {"site_without_the_guest": {"neighbours": "8 Ni at a mean 2.61 Å and 6 Al at a mean 2.93 Å", "Voronoi_volume_A3": 14.0}, "guest_to_neighbours_A": {"Ni": [2.54, 2.54, 2.57, 2.57, 2.57, 2.57, 2.57, 2.57], "Al": [2.95, 2.95, 2.95, 2.95, 2.95, 2.95]}, "guest_Voronoi_volume_A3": 13.6, "largest_move_of_the_host_A": 0.06, "guest_Bader_charge_e": -0.01, "segregation_energy_eV": 0.33}}], "lowest_form": {"segregation_energy_eV": {"r²SCAN": -0.17, "PBEsol": -0.15, "RPBE": -0.16}, "agreement": "The methods agree on the sign. In r²SCAN, PBEsol and RPBE the boundary binds the guest. They span 0.02 eV, or 12% of the largest."}, "cohesion": {"method": "The cell is parted at the weakest cut that was found for the clean boundary (others may be as weak) by 13 Å of vacuum, with a dipole correction, and relaxed. The change in the work of separation is the guest's energy on the faces less that in its lowest form at the boundary (Rice and Wang's measure), so a positive one strengthens it and a negative one embrittles it. This is ideal brittle parting, with no plasticity, and it matters only as far as the guest gathers there. r²SCAN relaxed 3 of the potential's forms on the faces.", "lab_check": "Too few measurements could be compared to pass or fail our changes to cohesion in conducting compounds. r²SCAN had the right sign for 0 of 2 guests that mechanical tests find to strengthen NiAl's boundaries, or for 2 of 2 with the guest left where the cut finds it. No other compound was checked.", "doubts": ["Some of these results are doubtful; see the notes after them."], "with_the_guest_in_its_lowest_form_on_or_just_under_either_face": {"form": "in place of Al, 0.6 Å beneath the outermost plane of a face that ends in Ni, though open to the vacuum", "r²SCAN": {"site_without_the_guest": {"neighbours": "7 Ni at a mean 2.45 Å and 3 Al at a mean 2.93 Å"}, "guest_to_neighbours_A": {"Ni": [2.28, 2.28, 2.28, 2.4, 2.42, 2.42, 2.42], "Al": [2.9, 2.9, 2.91]}, "largest_move_of_the_host_A": 0.14, "guest_Bader_charge_e": 0.31, "change_in_work_function_eV": -0.01, "segregation_energy_eV": -0.77}, "change_in_work_of_separation_eV_per_guest": {"r²SCAN": -0.6, "PBEsol": -0.53, "RPBE": -0.54}, "at_this_coverage": {"r²SCAN": {"J_m2": -0.17, "percent_of_the_clean_work": -4.6}}, "agreement": "The methods agree on the sign. In r²SCAN, PBEsol and RPBE it lowers the work of separation of the boundary. They span 0.07 eV, or 12% of the largest."}, "with_the_guest_left_where_that_cut_finds_it": "the same form", "notes_on_the_results": {"doubts": ["So its faces are metastable, and the value of a guest that disturbs them is unsure by up to about 0.7 eV."]}}, "structure": {"about": "The lowest form at the boundary, relaxed in r²SCAN, in Å, from the guest outwards. The boundary is normal to z.", "cell": [[8.1, 0.0, 0.0], [4.05, 7.015, 0.0], [0.0, 0.0, 27.127]], "atoms": "Si 0.00 0.00 0.00; Ni -1.93 -1.12 0.68; Ni 1.93 -1.12 0.68; Ni 0.00 2.23 0.68; Ni -0.01 0.00 -2.38; Ni 1.99 1.15 -0.69; Ni 0.00 -2.30 -0.69; Ni -1.99 1.15 -0.69; Al 0.00 2.36 -1.66; Al 2.04 -1.18 -1.66; Al -2.05 -1.18 -1.66; Al 2.02 1.17 1.89; Al -2.02 1.17 1.89; Al 0.00 -2.34 1.89; Al 0.00 0.00 3.63; Ni 2.04 -1.18 3.06; Ni 0.00 2.35 3.06; Ni -2.04 -1.18 3.06; Al 2.02 1.16 -3.24; Al -2.03 1.16 -3.24; Al -0.01 -2.34 -3.24; Al -2.03 -3.50 0.13; Al -4.05 -0.01 0.13; Ni 2.02 3.50 -2.41; Ni 4.04 0.00 -2.41; Ni -0.01 2.33 -4.11; Ni 2.02 -1.17 -4.11; Ni -4.05 -2.34 -0.68; Ni 4.05 2.34 0.70; Ni -2.03 -1.17 -4.11; Al -0.01 0.00 -4.90; Al 4.05 2.34 -1.63; Ni 2.02 1.17 4.46; Ni 0.00 -2.34 4.46; Ni -2.02 1.17 4.46; Al -4.05 -2.34 1.87; Al 2.03 3.51 3.64; Al 4.05 0.00 3.64; Ni 4.05 2.34 3.06; Al -4.06 -2.34 -3.24; Al 0.00 2.33 5.40; Al 2.02 -1.17 5.40; Al -2.03 -1.17 5.40; Ni -0.01 0.00 6.16; Ni 2.02 1.16 -5.71; Ni -2.03 1.16 -5.71; Ni -0.01 -2.34 -5.71; Ni 4.04 2.33 -4.09; Al 2.02 3.50 -4.90; Al 4.04 0.00 -4.90; Ni -4.05 -2.34 4.46; Al -0.01 2.33 -6.57; Al 2.01 -1.17 -6.57; Al -2.03 -1.17 -6.57; Al -6.07 -3.50 0.13; Al 4.05 2.34 5.40; Al 2.02 1.16 6.99; Al -2.03 1.16 6.99; Al -0.01 -2.34 6.99; Ni 4.04 -0.01 6.17; Ni 2.02 3.51 6.17; Ni -4.06 -2.34 -5.71; Ni -0.01 -0.01 -7.40; Ni 6.06 3.50 -2.41; Al 6.07 3.51 3.64; Al 4.04 2.33 -6.57; Ni -0.01 2.33 7.85; Ni 2.02 -1.17 7.85; Ni -2.03 -1.17 7.85; Al -4.06 -2.34 6.99; Ni 2.01 3.50 -7.39; Ni 4.04 -0.01 -7.39; Al 2.01 1.16 -8.16; Al -2.04 1.16 -8.16; Al -0.01 -2.35 -8.16; Al 6.07 3.50 -4.90; Al -0.01 0.00 8.66; Ni 4.04 2.33 7.85; Ni 6.07 3.51 6.17; Ni -0.02 2.33 -9.10; Ni 2.01 -1.18 -9.10; Ni -2.04 -1.18 -9.10; Al -4.06 -2.35 -8.16; Al 4.04 0.00 8.66; Al 2.02 3.50 8.66; Ni 2.02 1.16 9.47; Ni -2.03 1.16 9.47; Ni -0.01 -2.34 9.47; Al -0.02 -0.01 -9.93; Ni 6.06 3.50 -7.39; Ni 4.03 2.33 -9.10; Ni -4.06 -2.34 9.47; Al -0.01 2.33 10.33; Al 2.02 -1.17 10.33; Al -2.03 -1.17 10.33; Al 2.01 3.50 -9.93; Al 4.03 -0.01 -9.93; Ni 2.01 1.16 -10.50; Ni -2.04 1.16 -10.50; Ni -0.02 -2.35 -10.50; Al 6.07 3.50 8.66; Ni -0.01 -0.01 11.15; Al 4.04 2.33 10.33; Ni -4.07 -2.35 -10.50; Ni 2.01 3.50 11.15; Ni 4.04 -0.01 11.15; Al -0.02 2.33 -11.69; Al 2.01 -1.18 -11.69; Al -2.04 -1.18 -11.69; Al 2.01 1.16 11.92; Al 6.06 3.50 -9.93; Al -2.04 1.16 11.92; Al -0.01 -2.34 11.92; Al 4.03 2.33 -11.69; Al -4.06 -2.35 11.92; Ni -0.02 2.33 12.86; Ni 2.01 -1.18 12.86; Ni -2.04 -1.18 12.86; Ni 2.01 1.16 -12.87; Ni -2.04 1.16 -12.87; Ni -0.02 -2.35 -12.87; Ni 6.06 3.50 11.15; Al -0.02 -0.01 -13.44; Ni 4.03 2.33 12.86; Ni -4.07 -2.35 -12.87; Al 2.01 3.50 -13.44; Al 4.03 -0.01 -13.44; Al 6.06 3.50 -13.44"}, "run_times": ["relaxations with the learned potential PET-MAD, which propose the guest's sites, 3 runs (128 atoms): 37 to 69 s each on 16 vCPUs (AMD EPYC).", "r²SCAN relaxation, 12 runs (128 atoms): 86 to 229 s each on 8 vCPUs (AMD EPYC, Intel Xeon).", "r²SCAN single point, with a search for lower electronic states, in the DFT code, 3 runs (128 atoms): 30 to 56 s each on one H200.", "r²SCAN single point, with a search for lower electronic states, in the DFT code, 5 runs (128 atoms): 253 to 909 s each on 16 vCPUs (AMD EPYC, Intel Xeon).", "PBEsol stresses of the perfect crystal, for its lattice, in the DFT code (2 atoms): 5 s on 16 vCPUs (AMD EPYC).", "PBEsol single point, with a search for lower electronic states, in the DFT code (128 atoms): 19 s on one H100.", "PBEsol single point, with a search for lower electronic states, in the DFT code, 4 runs (128 atoms): 56 to 229 s each on 16 vCPUs (AMD EPYC).", "RPBE stresses of the perfect crystal, for its lattice, in the DFT code (2 atoms): 7 s on 16 vCPUs (AMD EPYC).", "RPBE single point, with a search for lower electronic states, in the DFT code, 2 runs (128 atoms): 23 to 24 s each on one H200.", "RPBE single point, with a search for lower electronic states, in the DFT code, 4 runs (128 atoms): 88 to 307 s each on 16 vCPUs (AMD EPYC).", "PBEsol single point, with a search for lower electronic states, in the DFT code (128 atoms): 21 s on one H200."]}